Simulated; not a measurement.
{"material": "Hf(0001) on HfO₂(100) (polar orthorhombic hafnia structure)", "family": "metal films on oxides and halides", "design": {"metal": "Hf(0001)", "substrate": "o-HfO2(100)"}, "interface": "Hf(0001) on HfO₂(100) (polar orthorhombic hafnia structure)", "metal_structure": "hcp", "model": "A clean film on a clean face, at 0 K. It is strained to a common cell with at least six of its atoms to a layer, and never to a smaller one or a multiple of that, even where the two lattices match, so it usually meets the face at many different sites. The work of adhesion is the work to part them, or twice the metal's surface energy if that is less. The contact angle follows from it by the Young–Dupré equation.", "method": "r²SCAN+rVV10 with PAW at 450 eV, in the DFT code. The learned potential PET-MAD searched for the face's reconstruction and the film's placing, and DFT relaxed the lowest that it found, with the ceramic's lower half held and the film's outer layers rigid. There is no dipole correction. Each material's crystal and surface energy, and an insulator's band edges, were calculated once beforehand, and aren't among this design's timed runs.", "check_against_measurements": {"summary": "The work of adhesion was compared with published wetting, mostly read at second hand (Harding 1970, Ogino 1973, Li 1992, Gladkikh 2015, and others). Nearly all is of liquid drops, whose works were divided by 0.78, the median ratio of the liquids' measured tensions to the calculated surface energies. On 46 pairs, changes were 0.73 J/m² off, against 0.84 for predicting none, but changes of substrate alone were no better than predicting none, and Fe, Co and Ni on silica came out about 1 J/m² too low. So the least change is supported only for a change of metal. A single contact angle, fitted to all pairs, does better, at 0.60. Pairs that reacted in the laboratory were left out, though some are allowed here, such as Ti on MgO. The angle was not scored, and the height and the barrier are unchecked. Three pairs that were found later, on Y₂O₃ and BaTiO₃, were missed by 0.4 to 0.6 J/m², and leave those figures nearly as they are. Only 16 of the listed crystals were compared, so the rest are unchecked, as are films of Sb, Bi and compounds.", "properties": {"work of adhesion": {"bar": "missed, with an error in a change of 0.73 J/m² where at most 0.45 was allowed, and 73% of signs right where 80% were needed", "least_change_taken_as_resolved": "0.8 J/m²"}}, "failed": {"a work of adhesion's change between two substrates": "an error in a change of 0.68 J/m², against a bar of 0.45 and 0.60 for predicting no change"}}, "work_of_adhesion_J_per_m2": 2.5, "work_to_part_J_per_m2": 2.5, "work_to_part_before_sides_relax_J_per_m2": 3.71, "work_to_part_by_PET_MAD_J_per_m2": 2.05, "given_back_as_sides_relax_J_per_m2": {"film": 0.12, "ceramic": 1.08}, "contact_angle_degrees": 81, "metal_surface_energy_J_per_m2": 2.17, "ceramic_surface_energy_mean_of_both_faces_J_per_m2": 1.98, "first_layer_above_highest_ceramic_atom_angstrom": 1.41, "first_layer_to_nearest_ceramic_atom": {"Hf–O": {"least_angstrom": 2.01, "mean_angstrom": 2.26, "film_atoms": 15, "film_atoms_near_the_least": 12, "near_means_within_angstrom": 0.35}, "Hf–Hf": {"least_angstrom": 2.87, "mean_angstrom": 3.12, "film_atoms": 15, "film_atoms_near_the_least": 12, "near_means_within_angstrom": 0.35}}, "in_the_top_angstrom_of_a_cell_of_the_bare_face": "2 O and 1 Hf", "area_angstrom2": 126.6, "film_principal_strains": [-0.0032, -0.0369], "angle_as_laid_between_film_shortest_in_plane_bond_and_face_shortest_repeat_degrees": 12.5, "k_mesh": [2, 2, 1], "electron_barrier_with_HSE06_edges_eV": 1.52, "ceramic_HSE06_gap_on_its_mesh_eV": 6.14, "barrier_range_over_the_middle_atoms_eV": 0.65, "barrier_definition": "The bulk's HSE06 conduction edge, lined up on the electrostatic potential at the slab's middle atoms, less the slab's r²SCAN+rVV10 Fermi level. The range is the span of those atoms' line-ups. That span is between single sites of a thin, relaxed slab, and isn't the mean's error. In 173 test designs the innermost atoms alone moved the mean by at most about 0.25 eV.", "bulk_HSE06_and_r2SCAN_edges_seconds_on_16_CPUs": 103, "crystals": ["HfO₂ is indexed in Pca21, with a = 5.230 Å, b = 5.018 Å, c = 5.045 Å, as DFT relaxed it. It started from the Materials Project's entry mp-685097, which PET-MAD relaxed first."], "structure_relaxed_by_PET_MAD": {"cell_angstrom": [[-10.036, 5.045, 0.0], [-5.018, -10.09, 0.0], [0.0, 0.0, 30.3]], "elements": ["O", "O", "O", "O", "O", "O", "O", "O", "O", "O", "Hf", "Hf", "Hf", "Hf", "Hf", "Hf", "Hf", "Hf", "Hf", "Hf", "O", "O", "O", "O", "O", "O", "O", "O", "O", "O", "O", "O", "O", "O", "O", "O", "O", "O", "O", "O", "Hf", "Hf", "Hf", "Hf", "Hf", "Hf", "Hf", "Hf", "Hf", "Hf", "O", "O", "O", "O", "O", "O", "O", "O", "O", "O", "O", "O", "O", "O", "O", "O", "O", "O", "O", "O", "Hf", "Hf", "Hf", "Hf", "Hf", "Hf", "Hf", "Hf", "Hf", "Hf", "O", "O", "O", "O", "O", "O", "O", "O", "O", "O", "O", "O", "O", "O", "O", "O", "O", "O", "O", "O", "Hf", "Hf", "Hf", "Hf", "Hf", "Hf", "Hf", "Hf", "Hf", "Hf", "O", "O", "O", "O", "O", "O", "O", "O", "O", "O", "Hf", "Hf", "Hf", "Hf", "Hf", "Hf", "Hf", "Hf", "Hf", "Hf", "Hf", "Hf", "Hf", "Hf", "Hf", "Hf", "Hf", "Hf", "Hf", "Hf", "Hf", "Hf", "Hf", "Hf", "Hf", "Hf", "Hf", "Hf", "Hf", "Hf", "Hf", "Hf", "Hf", "Hf", "Hf", "Hf", "Hf", "Hf", "Hf", "Hf", "Hf", "Hf", "Hf", "Hf", "Hf", "Hf", "Hf", "Hf", "Hf", "Hf", "Hf", "Hf", "Hf", "Hf", "Hf", "Hf", "Hf", "Hf", "Hf", "Hf"], "positions_angstrom": [[-4.989, -3.781, 5.5], [-4.989, 1.264, 5.5], [-10.007, 1.264, 5.5], [-4.989, -8.825, 5.5], [-10.007, -3.781, 5.5], [-7.564, -1.071, 5.725], [-12.582, -6.116, 5.725], [-2.546, -1.071, 5.725], [-7.564, -6.116, 5.725], [-12.582, -1.071, 5.725], [-8.83, -2.504, 6.446], [-8.83, 2.541, 6.446], [-3.812, -2.504, 6.446], [-8.83, -7.549, 6.446], [-3.812, -7.549, 6.446], [-6.225, 0.1, 6.627], [-11.243, -4.945, 6.627], [-1.207, 0.1, 6.627], [-6.225, -4.945, 6.627], [-11.243, 0.1, 6.627], [-7.291, -3.378, 7.285], [-7.291, 1.667, 7.285], [-2.273, -3.378, 7.285], [-7.291, -8.423, 7.285], [-12.309, -3.378, 7.285], [-9.915, -1.227, 7.59], [-9.915, 3.818, 7.59], [-4.897, -1.227, 7.59], [-9.915, -6.271, 7.59], [-4.897, -6.271, 7.59], [-9.905, -3.738, 8.073], [-9.905, 1.307, 8.073], [-4.887, -3.738, 8.073], [-4.887, 1.307, 8.073], [-4.887, -8.783, 8.073], [-7.247, -0.757, 8.456], [-12.265, -5.802, 8.456], [-2.229, -0.757, 8.456], [-7.247, -5.802, 8.456], [-12.265, -0.757, 8.456], [-6.222, -2.481, 9.026], [-6.222, 2.564, 9.026], [-11.24, 2.564, 9.026], [-6.222, -7.526, 9.026], [-11.24, -2.481, 9.026], [-8.882, 0.035, 9.335], [-13.9, -5.01, 9.335], [-3.864, 0.035, 9.335], [-8.882, -5.01, 9.335], [-3.864, -5.01, 9.335], [-7.889, -3.215, 9.875], [-7.889, 1.83, 9.875], [-2.871, -3.215, 9.875], [-7.889, -8.26, 9.875], [-12.907, -3.215, 9.875], [-5.222, -1.264, 10.414], [-10.24, -6.309, 10.414], [-10.24, 3.781, 10.414], [-5.222, -6.309, 10.414], [-10.24, -1.264, 10.414], [-5.222, -3.786, 10.576], [-5.222, 1.258, 10.576], [-10.24, 1.258, 10.576], [-5.222, -8.831, 10.576], [-10.24, -3.786, 10.576], [-7.874, -0.702, 11.142], [-12.895, -5.758, 11.122], [-2.837, -0.722, 11.143], [-7.865, -5.786, 11.122], [-2.878, -5.772, 11.128], [-8.873, -2.51, 11.611], [-8.875, 2.521, 11.59], [-3.844, -2.527, 11.612], [-8.895, -7.541, 11.598], [-3.883, -7.544, 11.608], [-6.184, 0.006, 11.944], [-11.237, -4.992, 11.944], [-1.151, -0.021, 11.946], [-6.197, -4.988, 11.938], [-11.23, 0.03, 11.904], [-7.172, -3.221, 12.494], [-7.258, 1.75, 12.585], [-2.172, -3.239, 12.56], [-7.389, -8.482, 12.748], [-12.358, -3.306, 12.671], [-9.932, -1.238, 12.92], [-9.839, 3.781, 12.981], [-4.749, -1.2, 12.992], [-9.917, -6.28, 12.972], [-4.893, -6.283, 13.034], [-9.933, -3.737, 13.26], [-9.814, 1.261, 13.217], [-4.8, -3.758, 13.261], [-4.888, 1.334, 13.277], [-4.907, -8.782, 13.262], [-7.11, -0.719, 13.772], [-12.259, -5.833, 13.75], [-2.002, -0.792, 13.858], [-7.266, -5.833, 13.679], [-12.217, -0.68, 13.728], [-6.108, -2.44, 14.247], [-6.242, 2.588, 14.202], [-1.119, -2.612, 14.279], [-6.25, -7.464, 14.259], [-11.281, -2.395, 14.296], [-8.861, -0.081, 14.446], [-13.943, -5.03, 14.468], [-3.649, 0.129, 14.352], [-8.883, -4.989, 14.47], [-3.873, -5.069, 14.612], [-7.691, -3.437, 14.959], [-7.428, 1.462, 15.542], [-2.812, -3.315, 15.31], [-7.773, -8.245, 15.63], [-12.392, -3.876, 15.628], [-4.988, -0.823, 15.636], [-10.112, -6.257, 15.7], [-9.713, 3.492, 15.638], [-4.71, -6.838, 15.681], [-9.631, -1.739, 15.258], [-10.685, -4.442, 17.127], [-13.604, -5.313, 17.344], [-14.173, -8.386, 16.998], [-14.905, -11.323, 17.214], [-15.976, -3.362, 17.124], [-16.447, -6.332, 17.244], [-17.084, -9.373, 17.125], [-13.007, -2.264, 17.07], [-18.36, -1.439, 17.19], [-18.875, -4.492, 17.232], [-19.519, -7.603, 16.968], [-15.399, -0.346, 17.303], [-21.279, -2.421, 17.261], [-21.791, -5.395, 17.062], [-22.581, -8.491, 16.997], [-11.206, -2.644, 19.603], [-14.157, -3.554, 19.655], [-14.824, -6.694, 19.714], [-15.507, -9.666, 19.729], [-16.53, -1.629, 19.689], [-17.114, -4.637, 19.689], [-17.873, -7.639, 19.602], [-18.485, -10.639, 19.633], [-18.854, 0.39, 19.624], [-19.497, -2.667, 19.677], [-20.203, -5.685, 19.679], [-20.88, -8.652, 19.694], [-11.786, -5.675, 19.667], [-12.523, -8.746, 19.645], [-23.186, -6.674, 19.675], [-10.581, -4.374, 22.286], [-13.592, -5.382, 22.286], [-14.261, -8.409, 22.286], [-14.93, -11.436, 22.286], [-15.934, -3.364, 22.286], [-16.603, -6.391, 22.286], [-17.272, -9.418, 22.286], [-12.923, -2.356, 22.286], [-18.275, -1.347, 22.286], [-18.944, -4.374, 22.286], [-19.613, -7.4, 22.286], [-15.264, -0.338, 22.286], [-21.286, -2.356, 22.286], [-21.955, -5.382, 22.286], [-22.624, -8.409, 22.286], [-11.139, -2.692, 24.8], [-14.149, -3.701, 24.8], [-14.818, -6.728, 24.8], [-15.488, -9.755, 24.8], [-16.491, -1.683, 24.8], [-17.16, -4.71, 24.8], [-17.829, -7.737, 24.8], [-18.498, -10.764, 24.8], [-18.833, 0.335, 24.8], [-19.502, -2.692, 24.8], [-20.171, -5.719, 24.8], [-20.84, -8.746, 24.8], [-11.808, -5.719, 24.8], [-12.477, -8.746, 24.8], [-23.182, -6.728, 24.8]]}, "structure_relaxed_by_DFT": {"cell_angstrom": [[-10.036, 5.045, 0.0], [-5.018, -10.09, 0.0], [0.0, 0.0, 30.3]], "elements": ["O", "O", "O", "O", "O", "O", "O", "O", "O", "O", "Hf", "Hf", "Hf", "Hf", "Hf", "Hf", "Hf", "Hf", "Hf", "Hf", "O", "O", "O", "O", "O", "O", "O", "O", "O", "O", "O", "O", "O", "O", "O", "O", "O", "O", "O", "O", "Hf", "Hf", "Hf", "Hf", "Hf", "Hf", "Hf", "Hf", "Hf", "Hf", "O", "O", "O", "O", "O", "O", "O", "O", "O", "O", "O", "O", "O", "O", "O", "O", "O", "O", "O", "O", "Hf", "Hf", "Hf", "Hf", "Hf", "Hf", "Hf", "Hf", "Hf", "Hf", "O", "O", "O", "O", "O", "O", "O", "O", "O", "O", "O", "O", "O", "O", "O", "O", "O", "O", "O", "O", "Hf", "Hf", "Hf", "Hf", "Hf", "Hf", "Hf", "Hf", "Hf", "Hf", "O", "O", "O", "O", "O", "O", "O", "O", "O", "O", "Hf", "Hf", "Hf", "Hf", "Hf", "Hf", "Hf", "Hf", "Hf", "Hf", "Hf", "Hf", "Hf", "Hf", "Hf", "Hf", "Hf", "Hf", "Hf", "Hf", "Hf", "Hf", "Hf", "Hf", "Hf", "Hf", "Hf", "Hf", "Hf", "Hf", "Hf", "Hf", "Hf", "Hf", "Hf", "Hf", "Hf", "Hf", "Hf", "Hf", "Hf", "Hf", "Hf", "Hf", "Hf", "Hf", "Hf", "Hf", "Hf", "Hf", "Hf", "Hf", "Hf", "Hf", "Hf", "Hf", "Hf", "Hf", "Hf", "Hf"], "positions_angstrom": [[-4.989, -3.781, 5.5], [-4.989, 1.264, 5.5], [-10.007, 1.264, 5.5], [-4.989, -8.825, 5.5], [-10.007, -3.781, 5.5], [-7.564, -1.071, 5.725], [-12.582, -6.116, 5.725], [-2.546, -1.071, 5.725], [-7.564, -6.116, 5.725], [-12.582, -1.071, 5.725], [-8.83, -2.504, 6.446], [-8.83, 2.541, 6.446], [-3.812, -2.504, 6.446], [-8.83, -7.549, 6.446], [-3.812, -7.549, 6.446], [-6.225, 0.1, 6.627], [-11.243, -4.945, 6.627], [-1.207, 0.1, 6.627], [-6.225, -4.945, 6.627], [-11.243, 0.1, 6.627], [-7.291, -3.378, 7.285], [-7.291, 1.667, 7.285], [-2.273, -3.378, 7.285], [-7.291, -8.423, 7.285], [-12.309, -3.378, 7.285], [-9.915, -1.227, 7.59], [-9.915, 3.818, 7.59], [-4.897, -1.227, 7.59], [-9.915, -6.271, 7.59], [-4.897, -6.271, 7.59], [-9.905, -3.738, 8.073], [-9.905, 1.307, 8.073], [-4.887, -3.738, 8.073], [-4.887, 1.307, 8.073], [-4.887, -8.783, 8.073], [-7.247, -0.757, 8.456], [-12.265, -5.802, 8.456], [-2.229, -0.757, 8.456], [-7.247, -5.802, 8.456], [-12.265, -0.757, 8.456], [-6.222, -2.481, 9.026], [-6.222, 2.564, 9.026], [-11.24, 2.564, 9.026], [-6.222, -7.526, 9.026], [-11.24, -2.481, 9.026], [-8.882, 0.035, 9.335], [-13.9, -5.01, 9.335], [-3.864, 0.035, 9.335], [-8.882, -5.01, 9.335], [-3.864, -5.01, 9.335], [-7.889, -3.215, 9.875], [-7.889, 1.83, 9.875], [-2.871, -3.215, 9.875], [-7.889, -8.26, 9.875], [-12.907, -3.215, 9.875], [-5.222, -1.264, 10.414], [-10.24, -6.309, 10.414], [-10.24, 3.781, 10.414], [-5.222, -6.309, 10.414], [-10.24, -1.264, 10.414], [-5.222, -3.786, 10.576], [-5.222, 1.258, 10.576], [-10.24, 1.258, 10.576], [-5.222, -8.831, 10.576], [-10.24, -3.786, 10.576], [-7.865, -0.671, 11.114], [-12.885, -5.768, 11.087], [-2.848, -0.699, 11.112], [-7.876, -5.764, 11.085], [-2.874, -5.77, 11.087], [-8.881, -2.495, 11.644], [-8.884, 2.519, 11.622], [-3.846, -2.532, 11.659], [-8.901, -7.54, 11.626], [-3.887, -7.537, 11.649], [-6.172, -0.009, 11.984], [-11.237, -5.012, 11.98], [-1.181, 0.002, 11.978], [-6.222, -4.955, 11.958], [-11.238, 0.036, 11.948], [-7.153, -3.157, 12.451], [-7.278, 1.73, 12.609], [-2.17, -3.216, 12.52], [-7.386, -8.435, 12.711], [-12.41, -3.4, 12.694], [-9.865, -1.18, 12.869], [-9.824, 3.826, 12.937], [-4.723, -1.198, 12.972], [-9.889, -6.28, 12.973], [-4.906, -6.268, 12.979], [-9.908, -3.718, 13.201], [-9.86, 1.314, 13.22], [-4.817, -3.764, 13.267], [-4.878, 1.33, 13.245], [-4.957, -8.742, 13.262], [-7.03, -0.667, 13.838], [-12.215, -5.856, 13.749], [-1.99, -0.73, 13.875], [-7.263, -5.784, 13.632], [-12.24, -0.832, 13.637], [-6.066, -2.424, 14.322], [-6.183, 2.559, 14.251], [-1.083, -2.529, 14.352], [-6.29, -7.402, 14.284], [-11.227, -2.467, 14.36], [-8.799, 0.055, 14.425], [-13.9, -4.972, 14.387], [-3.65, 0.168, 14.425], [-8.885, -4.945, 14.491], [-3.824, -5.128, 14.538], [-7.717, -3.378, 14.914], [-7.54, 1.574, 15.515], [-2.693, -3.539, 15.093], [-7.772, -8.179, 15.612], [-12.53, -3.863, 15.625], [-4.884, -1.036, 15.576], [-10.133, -6.236, 15.716], [-9.634, 3.558, 15.615], [-4.731, -6.837, 15.646], [-9.651, -1.555, 15.194], [-10.748, -4.382, 17.008], [-13.677, -5.222, 17.256], [-14.243, -8.298, 17.002], [-14.999, -11.259, 17.144], [-15.98, -3.254, 17.136], [-16.484, -6.233, 17.285], [-17.174, -9.21, 17.023], [-13.024, -2.184, 17.026], [-18.373, -1.349, 17.163], [-18.889, -4.381, 17.248], [-19.748, -7.449, 17.193], [-15.478, -0.266, 17.212], [-21.257, -2.404, 17.249], [-21.83, -5.273, 16.967], [-22.717, -8.402, 16.968], [-11.246, -2.595, 19.565], [-14.239, -3.491, 19.597], [-14.838, -6.629, 19.684], [-15.596, -9.577, 19.636], [-16.592, -1.569, 19.654], [-17.161, -4.568, 19.667], [-17.921, -7.577, 19.597], [-18.555, -10.562, 19.552], [-18.943, 0.476, 19.585], [-19.523, -2.601, 19.656], [-20.295, -5.575, 19.616], [-20.981, -8.638, 19.664], [-11.838, -5.605, 19.578], [-12.602, -8.691, 19.614], [-23.206, -6.585, 19.567], [-10.624, -4.33, 22.245], [-13.635, -5.339, 22.245], [-14.304, -8.366, 22.245], [-14.973, -11.392, 22.245], [-15.977, -3.321, 22.245], [-16.646, -6.348, 22.245], [-17.315, -9.374, 22.245], [-12.966, -2.312, 22.245], [-18.319, -1.303, 22.245], [-18.988, -4.33, 22.245], [-19.657, -7.357, 22.245], [-15.308, -0.294, 22.245], [-21.33, -2.312, 22.245], [-21.998, -5.339, 22.245], [-22.668, -8.366, 22.245], [-11.182, -2.648, 24.759], [-14.193, -3.657, 24.759], [-14.862, -6.684, 24.759], [-15.531, -9.711, 24.759], [-16.535, -1.639, 24.759], [-17.204, -4.666, 24.759], [-17.873, -7.693, 24.759], [-18.542, -10.72, 24.759], [-18.876, 0.379, 24.759], [-19.545, -2.648, 24.759], [-20.214, -5.675, 24.759], [-20.884, -8.702, 24.759], [-11.851, -5.675, 24.759], [-12.52, -8.702, 24.759], [-23.225, -6.684, 24.759]]}, "notes_on_the_results": {"warnings": ["The ceramic's top, from which the height is taken, is at its highest O, and 0.23 Å above the bare face's. Of the atoms in its outer 1 Å, 6 of 10 O have risen by 0.13 to 0.37 Å, 3 of 10 O have sunk by 0.17 to 0.35 Å and 3 of 5 Hf have sunk by 0.11 to 0.15 Å. The rest have kept their heights within 0.1 Å."]}, "run_times": ["search of a film's placings with PET-MAD (180 atoms): 189 s on 16 vCPUs (AMD EPYC).", "r²SCAN+rVV10 relaxation of a slab, 5 runs (60 to 180 atoms): 73 to 1,451 s each on 16 vCPUs (AMD EPYC, Intel Xeon).", "r²SCAN+rVV10 levels of a slab (180 atoms): 184 s on 16 vCPUs (AMD EPYC)."]}